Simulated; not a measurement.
{"formula": "Ag2HfTeO6", "space_group": "R3", "property": "shifts of the vibrations at Γ with pressure", "method": {"name": "harmonic modes at Γ, from force constants by perturbation theory in r²SCAN, in cells with 2% less and more volume, with the shape and atoms relaxed", "program": "The DFT code, with our own scripts for the modes and their slopes", "known_error": "In our tests on 14 insulators without moments, half of 62 measured slopes, all under 10 cm⁻¹ per GPa, were met within 0.4, and nine in ten within 1.1."}, "notes": ["A Grüneisen parameter is −d ln ν/d ln V, and a slope is that times the frequency over the bulk modulus, both at zero pressure and 0 K.", "In our tests, two codes' Grüneisen parameters differed by up to 0.15 for lines above 170 cm⁻¹, and mostly by up to 0.4 for those from 90 to 150, and none under 90 was compared. For a line near 90 cm⁻¹ that pressure softens fast, they were −5.9 and −4.4.", "Polar modes are taken at their transverse frequencies.", "Wavevectors q are in the reciprocal axes of the conventional cell.", "The values leave out spin–orbit coupling.", "The remaining notes are on the crystal's structure and ground state.", "r²SCAN puts Cu's and Ag's filled d levels too high, so such a compound's gap is typically 0.8 to 1.5 eV too narrow, and can close."], "caution": "Some of these results are doubtful; see the notes after them.", "values": {"highest_mode_slope_cm-1_per_GPa": 3.0, "highest_mode_gruneisen_parameter": 0.38, "least_gruneisen_parameter_of_modes_from_50_cm-1": 0.18, "modes": [{"frequency_cm-1": 73, "symmetry": "E", "allowed_in": "Raman and infrared", "gruneisen_parameter": 3.9, "slope_cm-1_per_GPa": 3.3, "kinetic_energy_and_motion": "Ag 98%"}, {"frequency_cm-1": 76, "symmetry": "A", "allowed_in": "Raman and infrared", "gruneisen_parameter": 3.0, "slope_cm-1_per_GPa": 2.7, "kinetic_energy_and_motion": "Ag 90%"}, {"frequency_cm-1": 87, "symmetry": "E", "allowed_in": "Raman and infrared", "gruneisen_parameter": 4.4, "slope_cm-1_per_GPa": 4.4, "kinetic_energy_and_motion": "Ag 65%, Hf 19%"}, {"frequency_cm-1": 101, "symmetry": "A", "allowed_in": "Raman and infrared", "gruneisen_parameter": 2.3, "slope_cm-1_per_GPa": 2.7, "kinetic_energy_and_motion": "Ag 55%, Hf 39%"}, {"frequency_cm-1": 105, "symmetry": "A", "allowed_in": "Raman and infrared", "gruneisen_parameter": 1.5, "slope_cm-1_per_GPa": 1.8, "kinetic_energy_and_motion": "Te 40%, Hf 23%, O 19%"}, {"frequency_cm-1": 189, "symmetry": "E", "allowed_in": "Raman and infrared", "gruneisen_parameter": 0.46, "slope_cm-1_per_GPa": 1.0, "kinetic_energy_and_motion": "O 90%"}, {"frequency_cm-1": 242, "symmetry": "E", "allowed_in": "Raman and infrared", "gruneisen_parameter": 0.7, "slope_cm-1_per_GPa": 2.0, "kinetic_energy_and_motion": "Hf 42%, O 33%, Te 23%"}, {"frequency_cm-1": 269, "symmetry": "A", "allowed_in": "Raman and infrared", "gruneisen_parameter": 1.26, "slope_cm-1_per_GPa": 3.9, "kinetic_energy_and_motion": "O 86%"}, {"frequency_cm-1": 278, "symmetry": "A", "allowed_in": "Raman and infrared", "gruneisen_parameter": 0.44, "slope_cm-1_per_GPa": 1.4, "kinetic_energy_and_motion": "O 99%"}, {"frequency_cm-1": 322, "symmetry": "E", "allowed_in": "Raman and infrared", "gruneisen_parameter": 0.18, "slope_cm-1_per_GPa": 0.7, "kinetic_energy_and_motion": "O 77%, Te 22%"}, {"frequency_cm-1": 428, "symmetry": "E", "allowed_in": "Raman and infrared", "gruneisen_parameter": 0.56, "slope_cm-1_per_GPa": 2.8, "kinetic_energy_and_motion": "O 89%"}, {"frequency_cm-1": 497, "symmetry": "E", "allowed_in": "Raman and infrared", "gruneisen_parameter": 0.72, "slope_cm-1_per_GPa": 4.2, "kinetic_energy_and_motion": "O 97%"}, {"frequency_cm-1": 498, "symmetry": "A", "allowed_in": "Raman and infrared", "gruneisen_parameter": 0.31, "slope_cm-1_per_GPa": 1.8, "kinetic_energy_and_motion": "O 82%"}, {"frequency_cm-1": 525, "symmetry": "E", "allowed_in": "Raman and infrared", "gruneisen_parameter": 0.61, "slope_cm-1_per_GPa": 3.7, "kinetic_energy_and_motion": "O 98%; stretches Te–O"}, {"frequency_cm-1": 570, "symmetry": "A", "allowed_in": "Raman and infrared", "gruneisen_parameter": 0.55, "slope_cm-1_per_GPa": 3.6, "kinetic_energy_and_motion": "O 90%; stretches Te–O"}, {"frequency_cm-1": 623, "symmetry": "E", "allowed_in": "Raman and infrared", "gruneisen_parameter": 0.64, "slope_cm-1_per_GPa": 4.6, "kinetic_energy_and_motion": "O 94%; stretches Te–O"}, {"frequency_cm-1": 626, "symmetry": "A", "allowed_in": "Raman and infrared", "gruneisen_parameter": 0.53, "slope_cm-1_per_GPa": 3.9, "kinetic_energy_and_motion": "O 99%"}, {"frequency_cm-1": 667, "symmetry": "A", "allowed_in": "Raman and infrared", "gruneisen_parameter": 0.38, "slope_cm-1_per_GPa": 3.0, "kinetic_energy_and_motion": "O 100%"}], "bulk_modulus_GPa": 87, "percent_change_of_axes_for_1_percent_of_volume": {"a": 0.11, "c": 0.77}}, "structure": {"cell": {"a": 5.444, "c": 16.259}, "sites": [["Ag", "3a", 0, 0, 0], ["Ag", "3a", 0, 0, 0.2729], ["Hf", "3a", 0, 0, 0.4749], ["Te", "3a", 0, 0, 0.7951], ["O", "9b", 0.0625, 0.6991, 0.5335], ["O", "9b", 0.0658, 0.344, 0.398]], "relaxed_in": "r²SCAN", "starting_structure": "a calculated one, made by putting other elements into a structure from the Materials Project or the Crystallography Open Database and relaxing it with the learned potential PET-OMat"}, "ground_state": {"method": "r²SCAN", "program": "dft", "energy_above_hull_meV_per_atom": 42, "magnetic_order": "none"}, "notes_on_the_results": {"notes": ["Its harmonic spectrum, by frozen waves, has a mode of 14i cm⁻¹ at q = (0, 0, 3/2), so the crystal may distort at 0 K, and all of this is for the undistorted structure."]}, "run_times": {"this_property": ["r²SCAN relaxation in a fixed cell, 7 runs (10 atoms, 320 k-points): from 8 s (3 steps) to 17 s (4 steps) on 16 vCPUs (AMD EPYC), summing to 95 s.", "r²SCAN DFPT Γ-point phonons with their ground state, 3 runs (10 atoms, 196 k-points): 18 to 42 s each on 16 vCPUs, summing to 81 s.", "Together these used 47 vCPU-minutes."]}}